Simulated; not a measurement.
{"formula": "Hf3NiPt2Zn3", "space_group": "P-62m", "property": "optical response and colour of a metal", "method": {"name": "r²SCAN", "program": "dft", "known_error": "In our tests on 21 metals, its reflectance near 633 nm missed the measured one by 4 percentage points in the median, but by 19 to 28 in copper, TiN and AuAl₂, and in an earlier test by 38 in VN."}, "notes": ["The spectrum is that of independent particles, without local fields or spin–orbit coupling. The free electrons' damping isn't calculated, but taken as 0.1 eV. The transitions between bands are smeared by 0.1 eV, and their lifetimes, which would smooth peaks and dips, are left out.", "A reflectance is a flat surface's at normal incidence, and the colour is that of its mirror reflection in daylight. They and ε are means over polarisations. The film is free-standing and has that mean ε, and the sunlight is AM1.5G. The sphere is far smaller than the wavelength, and a value for a range is a mean over photon energy.", "The lowest plasmon is taken as the first energy at which ε₁ rises through zero with an ε₂ under 2, or under 5 if that zero is sharp. The strongest peak of energy loss can lie far higher. Over 8 eV ε₁ often grazes zero, so the plasmon can be many eV wide, and another zero could have counted. Its energy hasn't been tested against measurement."], "values": {"unscreened_plasma_energy_of_free_electrons_eV": 3.82, "least_unscreened_plasma_energy_over_polarisations_eV": 2.99, "polarisation_of_plasmon_and_onset": "along c", "lowest_plasmon_eV": 14.56, "interband_onset_eV": null, "reflectance_percent": {"450 nm": 53, "550 nm": 58, "633 nm": 56, "650 nm": 56}, "permittivity_at_633_nm": {"ε1": 3.6, "ε2": 27}, "interband_ε2": {"0.5 eV": 90, "0.75 eV": 53, "1 eV": 30, "1.25 eV": 20, "1.5 eV": 17, "2 eV": 27, "3 eV": 13, "5 eV": 8.9}, "colour_CIELAB": {"L*": 80, "a*": -1, "b*": 3, "C*": 4}, "sunlight_absorbed_by_an_opaque_piece_percent": 41, "daylight_through_a_10_nm_film_percent": 19, "width_of_hyperbolic_range_eV": 0.0, "absorption_of_a_small_sphere_in_water_um2_per_um3": {"400 to 700 nm": 14, "700 to 1350 nm": 5.8}, "mean_interband_ε2_from_800_to_2500_nm": 37}, "structure": {"cell": {"a": 7.055, "c": 3.427}, "sites": [["Hf", "3f", 0.3936, 0, 0], ["Ni", "1a", 0, 0, 0], ["Pt", "2d", "1/3", "2/3", 0.5], ["Zn", "3g", 0.7492, 0, 0.5]], "relaxed_in": "r²SCAN", "starting_structure": "a calculated one from the Open Quantum Materials Database"}, "ground_state": {"method": "r²SCAN", "program": "dft", "energy_above_hull_meV_per_atom": 23, "magnetic_order": "none"}, "notes_on_the_results": {"notes": ["The free electrons' plasma energy is 3.82 eV (3.0 across c and 5.1 along c). The plasmon is given for light polarised along c, where the crystal conducts best. That polarisation's ε₁ first rises through zero at 1.48 eV, but with an ε₂ of 13 that is too damped to count as a plasmon. The lowest zero that is sharp, or has little loss, is the plasmon at 14.56 eV.", "Up to 8 eV, the mean ε₂ of the transitions between bands has a local peak of 27 at 2.0 eV. For light polarised along c, the ε₂ of the transitions between bands is already over 1 at 0.3 eV, the lowest energy that is looked at, so no onset is given. A clear window, in which it stays under 1 just above the plasmon, is looked for only where the plasmon lies under 5 eV.", "At 633 nm, depending on the polarisation, it reflects 55% across c and 59% along c, a contrast of 4 points.", "Between 0.5 and 5 eV, a small sphere of it in water absorbs with its most prominent peak at 1.44 eV, where its cross-section for each volume is 8.5 μm² per μm³ and ε is −2.4 + 13i for the polarisation that absorbs most. By 5 eV that cross-section has risen further, to 51. The sphere's plasmon needs ε₁ near −3.5 and a small ε₂.", "From 3.29 eV to 4.13 eV, ε₁ is negative for one polarisation and positive for another, and that is the widest of several such stretches. But to count as hyperbolic it has to be larger in size than ε₂ in both, and no such range is 0.05 eV wide. Within that stretch it comes nearest at 3.44 eV, where ε is −2.7 + 12i across c and 2.4 + 8.9i along c."]}, "run_times": {"this_property": ["r²SCAN single point with independent-particle optics (9 atoms, 468 k-points, 162 bands, k·p interpolation between the k-points): 3.5 min on 4 vCPUs (Intel Xeon)."]}}